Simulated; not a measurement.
{"formula": "YPd2Ge2", "space_group": "I4/mmm", "property": "electric field gradients and quadrupole couplings", "method": {"name": "r²SCAN", "program": "dft", "known_error": "In our tests on 74 crystals, 83 quadrupole couplings of various elements lay typically 10% from the measured ones, and within 25% four times in five, though small ones can be far off."}, "notes": ["The gradients are for atoms at rest. Vzz is the tensor's principal value of largest size. A coupling is the size of eQVzz/h, for the isotope's tabulated quadrupole moment Q (Stone, IAEA, INDC(NDS)-0833, 2021)."], "caution": "Some of these results are doubtful; see the notes after them.", "values": {"sites": {"Y": {"Vzz_1e21_V_per_m2": -0.53, "asymmetry": 0.0}, "Pd": {"Vzz_1e21_V_per_m2": null}, "Ge": {"Vzz_1e21_V_per_m2": 4.43, "asymmetry": 0.0, "Vzz_axis": "along c (towards a neighbouring Ge)", "isotope": "73Ge", "quadrupole_coupling_size_MHz": 21.0, "highest_NQR_line_MHz": 3.5}}}, "structure": {"cell": {"a": 4.233, "c": 10.153}, "sites": [["Y", "2a", 0, 0, 0], ["Pd", "4d", 0, 0.5, 0.25], ["Ge", "4e", 0, 0, 0.3807]], "relaxed_in": "r²SCAN", "starting_structure": "a calculated one from the Open Quantum Materials Database"}, "ground_state": {"method": "r²SCAN", "program": "dft", "energy_above_hull_meV_per_atom": 0, "magnetic_order": "none"}, "notes_on_the_results": {"notes": ["In 10²¹ V/m², Vzz comes out as +1.87 (asymmetry 0.00) at Pd. That isn't given as a value, since it's what is left of large parts that cancel, on which our codes have disagreed.", "By Löwdin's projections, Ge's p orbital along the axis of Vzz holds 0.90 electrons, and the two across it 1.08 each on average. These counts move charge from anions to cations, so they compare only between sites with like neighbours, and to about 0.03 electron. So small an imbalance says little about the gradient.", "At Y, a coarser mesh of k-points may change the gradient by up to a quarter, or by 0.04 × 10²¹ V/m² where it is small.", "The remaining notes are on the crystal's structure and ground state.", "Learned potentials relaxed some other structures of this formula and put them higher, and DFT didn't calculate them, so one may still be lower."]}, "run_times": {"this_property": ["r²SCAN single point with electric field gradients, 2 runs (5 atoms): 12 s (2,025 k-points) and 27 s (4,608 k-points) on 4 vCPUs (AMD EPYC).", "r²SCAN single point (5 atoms, 972 k-points): 14 s on 4 vCPUs (AMD EPYC).", "Together these used 3.5 vCPU-minutes."]}}